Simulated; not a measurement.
{"formula": "TiSeS", "space_group": "P3m1", "property": "relaxed structure and formation energy", "method": {"name": "r²SCAN+rVV10", "program": "dft", "known_error": "On layered crystals in our tests, it missed measured formation enthalpies by 0.08 eV per atom and volumes by 1.9% on average. Its competing phases and elements may have used one too. Put on one zero, their energies agreed within 0.13 meV per atom in nine of ten, but about one magnetic run in fifty ended in another state."}, "notes": ["A learned potential took the relaxation's first steps, and DFT finished it. No distortion of lower symmetry was looked for, except any that an order of spins or orbitals brings, so the crystal may be unstable against one.", "The hull is built from a list of measured and predicted phases of these elements, in the same method. Most of those were relaxed by a learned potential and then loosely by DFT, which in a few left the potential's cell as it was.", "In our tests the cohesive energies of 22 transition metals missed by 0.4 eV per atom on average, and a compound carries its elements' errors in proportion.", "The formation energy is relative to ω-Ti (lower in r²SCAN+rVV10 than its usual form), trigonal Se and orthorhombic S₈.", "Our list of phases has no other structure of this formula, so none was compared.", "The relaxed crystal is itself among the listed phases, one from the Materials Project."], "caution": "Some of these results are doubtful; see the notes after them.", "structure": {"cell": {"a": 3.476, "c": 5.932}, "sites": [["Ti", "1a", 0, 0, 0], ["Se", "1b", "1/3", "2/3", 0.268], ["S", "1c", "2/3", "1/3", 0.7752]], "relaxed_in": "r²SCAN+rVV10", "before_relaxation": {"source": "a calculated one from the Materials Project", "space_group": "P3m1", "cell": {"a": 3.488, "c": 6.182}, "sites": [["Ti", "1a", 0, 0, 0], ["Se", "1b", "1/3", "2/3", 0.2572], ["S", "1c", "2/3", "1/3", 0.7848]]}}, "values": {"formation_energy_eV_per_atom": -1.414, "energy_above_hull_meV_per_atom": 0, "cohesive_energy_eV_per_atom": 4.98, "band_gap_eV": 0.0, "states_at_fermi_level_per_eV_per_atom": 0.11, "unenhanced_sommerfeld_coefficient_mJ_per_K2_per_mol_of_atoms": 0.26, "density_g_per_cm3": 4.25, "volume_Å3_per_atom": 20.69, "magnetic_order": "none", "dimensions_of_bonding": 2, "is_polar": true, "nearest_neighbours_Å": {"Ti–S": 2.41, "Ti–Se": 2.56}, "neighbours": {"Ti": "3 S at 2.41 Å and 3 Se at 2.56 Å [TiS₃Se₃ octahedron, angles 86 to 92°]", "Se": "3 Ti at 2.56 Å", "S": "3 Ti at 2.41 Å"}, "shortest_distances_of_other_pairs_Å": {"Ti–Ti": 3.48}, "lowest_mixture_of_other_formulas": [{"formula": "Ti3Se2S4", "space_group": "P3m1", "share_of_atoms": 0.75, "formation_energy_eV_per_atom": -1.446, "structure_is_from": "the Materials Project"}, {"formula": "TiSe2", "space_group": "P-3m1", "share_of_atoms": 0.25, "formation_energy_eV_per_atom": -1.304, "structure_is_from": "the Materials Project"}], "energy_above_that_mixture_meV_per_atom": -3}, "notes_on_the_results": {"notes": ["The states at the Fermi level are averaged over about 0.1 eV. Its bands overlap so little that this average may be what gives it most of them, so they and the Sommerfeld coefficient are only rough.", "Through its 3 Se and 3 S, Ti shares edges with 6 Ti.", "The strongest bonds, judged by their lengths, form layers, and the shortest contact between those is Se–S at 3.62 Å.", "No lower state came from starting with parallel spins.", "It has no gap, as the valence and conduction bands overlap, by at least 0.19 eV.", "Its bands, in r²SCAN+rVV10, touch or overlap only slightly, and that functional can close a real gap."]}, "run_times": {"relaxation_and_ground_state": ["r²SCAN+rVV10 single point, 4 runs (3 atoms): from 7 s (600 k-points, light settings) to 11 s (196 k-points, spin-polarised) on 4 vCPUs (AMD EPYC), summing to 38 s.", "r²SCAN+rVV10 relaxation (3 atoms, 648 k-points, 7 steps): 20 s on 4 vCPUs (AMD EPYC).", "r²SCAN+rVV10 relaxation (3 atoms, 3,993 k-points, 7 steps): 19 s on 16 vCPUs (AMD EPYC).", "r²SCAN+rVV10 single point with band energies, 2 runs (3 atoms, 847 k-points): 13 s (bands at 348 k-points) and 16 s (bands at 26 k-points) on 4 vCPUs (AMD EPYC).", "r²SCAN+rVV10 single point with band energies (3 atoms, 847 k-points, bands at 1,356 k-points): 11 s on 16 vCPUs (AMD EPYC).", "Together these used 14 vCPU-minutes."]}}